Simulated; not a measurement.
{"formula": "MnV4O12", "space_group": "P1", "property": "electric field gradients and quadrupole couplings", "method": {"name": "r²SCAN+U (U = 1.7 eV on Mn and 1 eV on V)", "program": "dft", "known_error": "In our tests on 74 crystals, none a known magnet or with a U, 83 quadrupole couplings lay typically 10% from the measured ones, but small ones can be far off, and in four salts with nearly degenerate d orbitals Fe's Mössbauer splittings were mostly 1.6 to 3 times too large."}, "notes": ["The gradients are for atoms at rest. Vzz is the tensor's principal value of largest size. A coupling is the size of eQVzz/h, for the isotope's tabulated quadrupole moment Q (Stone, IAEA, INDC(NDS)-0833, 2021). A site's number counts its element's sites in the structure's order.", "The gradients are those of the magnetic state, whose order, uneven filling of the orbitals or slight distortion can give a site a gradient or an asymmetry that the structure's symmetry forbids. Where it makes a site's atoms differ, the largest is given. An NQR line leaves out the hyperfine field of that order, which would split it.", "The remaining notes are on the crystal's structure and ground state.", "In our tests on oxides, the gap in r²SCAN with a U missed measured ones by 0.5 eV on average, and was about as often too wide as too narrow.", "r²SCAN+U can choose the wrong magnetic order, or give one to a crystal that really has none."], "caution": "Some of these results are doubtful; see the notes after them.", "values": {"sites": {"Mn": {"Vzz_1e21_V_per_m2": 1.15, "asymmetry": 0.51, "isotope": "55Mn", "quadrupole_coupling_size_MHz": 9.2, "highest_NQR_line_MHz": 2.64}, "V1": {"Vzz_1e21_V_per_m2": -4.28, "asymmetry": 0.81, "Vzz_axis": "at 46° to its shortest bond (to O)", "isotope": "51V", "quadrupole_coupling_size_MHz": 5.38, "highest_NQR_line_MHz": 1.07}, "V2": {"Vzz_1e21_V_per_m2": -4.78, "asymmetry": 0.89, "Vzz_axis": "towards a neighbouring O", "isotope": "51V", "quadrupole_coupling_size_MHz": 6.01, "highest_NQR_line_MHz": 1.18}, "V3": {"Vzz_1e21_V_per_m2": 1.92, "asymmetry": 0.36, "Vzz_axis": "at 71° to its shortest bond (to O)", "isotope": "51V", "quadrupole_coupling_size_MHz": 2.41, "highest_NQR_line_MHz": 0.51}, "V4": {"Vzz_1e21_V_per_m2": -4.41, "asymmetry": 0.42, "Vzz_axis": "at 39° to its shortest bond (to O)", "isotope": "51V", "quadrupole_coupling_size_MHz": 5.55, "highest_NQR_line_MHz": 1.17}, "O1": {"Vzz_1e21_V_per_m2": -7.88, "asymmetry": 0.66, "isotope": "17O", "quadrupole_coupling_size_MHz": 4.88, "highest_NQR_line_MHz": 1.37}, "O2": {"Vzz_1e21_V_per_m2": -5.22, "asymmetry": 0.43, "isotope": "17O", "quadrupole_coupling_size_MHz": 3.23, "highest_NQR_line_MHz": 0.938}, "O3": {"Vzz_1e21_V_per_m2": -4.37, "asymmetry": 0.59, "isotope": "17O", "quadrupole_coupling_size_MHz": 2.71, "highest_NQR_line_MHz": 0.766}, "O4": {"Vzz_1e21_V_per_m2": -2.3, "asymmetry": 0.49, "isotope": "17O", "quadrupole_coupling_size_MHz": 1.42, "highest_NQR_line_MHz": 0.409}, "O5": {"Vzz_1e21_V_per_m2": 3.71, "asymmetry": 0.78, "isotope": "17O", "quadrupole_coupling_size_MHz": 2.3, "highest_NQR_line_MHz": 0.63}, "O6": {"Vzz_1e21_V_per_m2": 4.04, "asymmetry": 0.98, "isotope": "17O", "quadrupole_coupling_size_MHz": 2.5, "highest_NQR_line_MHz": 0.665}, "O7": {"Vzz_1e21_V_per_m2": 1.02, "asymmetry": 0.82, "isotope": "17O", "quadrupole_coupling_size_MHz": 0.63, "highest_NQR_line_MHz": 0.172}, "O8": {"Vzz_1e21_V_per_m2": -2.91, "asymmetry": 0.41, "isotope": "17O", "quadrupole_coupling_size_MHz": 1.8, "highest_NQR_line_MHz": 0.523}, "O9": {"Vzz_1e21_V_per_m2": -6.76, "asymmetry": 0.42, "isotope": "17O", "quadrupole_coupling_size_MHz": 4.18, "highest_NQR_line_MHz": 1.22}, "O10": {"Vzz_1e21_V_per_m2": -6.64, "asymmetry": 0.89, "isotope": "17O", "quadrupole_coupling_size_MHz": 4.11, "highest_NQR_line_MHz": 1.11}, "O11": {"Vzz_1e21_V_per_m2": -5.26, "asymmetry": 0.71, "isotope": "17O", "quadrupole_coupling_size_MHz": 3.26, "highest_NQR_line_MHz": 0.904}, "O12": {"Vzz_1e21_V_per_m2": -3.32, "asymmetry": 0.56, "isotope": "17O", "quadrupole_coupling_size_MHz": 2.05, "highest_NQR_line_MHz": 0.585}}}, "structure": {"cell": {"a": 4.842, "b": 5.239, "c": 7.332, "alpha": 83.16, "beta": 88.87, "gamma": 88.87}, "sites": [["Mn", "1a", -0.001, -0.0025, -0.0002], ["V", "1a", 0.0126, 0.5984, 0.7774], ["V", "1a", 0.4712, 0.1007, 0.2851], ["V", "1a", 0.5162, 0.1284, 0.7699], ["V", "1a", 0.9764, 0.5876, 0.3072], ["O", "1a", 0.1133, 0.668, 0.0685], ["O", "1a", 0.1977, 0.9552, 0.7758], ["O", "1a", 0.1917, 0.3388, 0.3641], ["O", "1a", 0.3208, 0.8429, 0.3743], ["O", "1a", 0.3211, 0.4533, 0.7516], ["O", "1a", 0.3329, 0.1415, 0.0663], ["O", "1a", 0.6151, 0.1279, 0.5606], ["O", "1a", 0.6902, 0.4506, 0.2637], ["O", "1a", 0.7176, 0.8518, 0.8786], ["O", "1a", 0.8133, 0.9684, 0.2267], ["O", "1a", 0.8273, 0.3141, 0.8771], ["O", "1a", 0.8903, 0.6463, 0.5668]], "relaxed_in": "r²SCAN+U (U = 1.7 eV on Mn and 1 eV on V)", "starting_structure": "a calculated one from the Materials Project"}, "ground_state": {"method": "r²SCAN+U", "program": "dft", "energy_above_hull_meV_per_atom": 70, "magnetic_order": "antiferromagnetic"}, "notes_on_the_results": {"notes": ["By Löwdin's projections, V1's d orbitals hold 3.15 electrons, and dxy + dx²−y² − (dxz + dyz)/2 − dz² is −0.10, with z along the axis of Vzz; V2's d orbitals hold 3.15 electrons, and dxy + dx²−y² − (dxz + dyz)/2 − dz² is −0.23, with z along the axis of Vzz; V4's d orbitals hold 3.17 electrons, and dxy + dx²−y² − (dxz + dyz)/2 − dz² is −0.16, with z along the axis of Vzz. These counts move charge from anions to cations, so they compare only between sites with like neighbours, and to about 0.03 electron. A positive imbalance makes Vzz more positive, but uneven p orbitals, which aren't counted, often outweigh it.", "Where the asymmetry is near 1, Vzz's sign and axis say little."]}, "run_times": {"this_property": ["r²SCAN+U single point with electric field gradients (34 atoms, 108 k-points, spin-polarised): 1.7 min on 16 vCPUs (Intel Xeon).", "r²SCAN+U single point (34 atoms, 108 k-points, spin-polarised): 2.2 min on 16 vCPUs (Intel Xeon).", "Together these used 63 vCPU-minutes."]}}